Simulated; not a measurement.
{"formula": "FeC4O4·2H2O", "space_group": "R-3", "property": "a calculation that gave no result", "of": {"calculation": "the phonons' Boltzmann equation", "settings": {"functional": "r2SCAN+U", "temperature": 300, "grain": 100}}, "method": {"name": "the phonons' Boltzmann equation, for the crystal as relaxed in r²SCAN+U+rVV10 (U = 2.5 eV on Fe)", "program": "dft"}, "notes": ["The remaining notes are on the crystal's structure and ground state.", "In our tests on oxides, the gap in r²SCAN with a U missed measured ones by 0.5 eV on average, and was about as often too wide as too narrow.", "r²SCAN+U+rVV10 can choose the wrong magnetic order, or give one to a crystal that really has none."], "caution": "Some of these results are doubtful; see the notes after them.", "structure": {"cell": {"a": 11.507, "c": 14.278}, "sites": [["Fe", "9d", 0.5, 0, 0.5], ["H", "18f", 0.0239, 0.2267, 0.039], ["H", "18f", 0.0626, 0.1718, 0.1297], ["C", "18f", 0.0296, 0.4324, 0.9791], ["C", "18f", 0.0571, 0.5647, 0.9468], ["O", "18f", 0.0125, 0.8336, 0.9067], ["O", "18f", 0.0168, 0.6184, 0.3785], ["O", "18f", 0.0251, 0.8187, 0.2156]], "relaxed_in": "r²SCAN+U+rVV10 (U = 2.5 eV on Fe)", "starting_structure": "a measured one from the Crystallography Open Database"}, "ground_state": {"method": "r²SCAN+U+rVV10", "program": "dft", "energy_above_hull_meV_per_atom": 213, "magnetic_order": "ferrimagnetic", "kind_of_order_is_decided_in_this_method": false}, "notes_on_the_results": {"notes": ["Those differ slightly, which adds to the error of any difference between the runs, and can by itself fail a check.", "The conductivity isn't settled, since the fitted force constants miss the harmonic forces by 17.6%, where the limit is 15%. That is a failure of the fit, which in a magnet or a metal can come of the electrons changing their state as the atoms move.", "The remaining notes are on the crystal's structure and ground state.", "The magnetic order is undecided, since the lowest states are too close to rank with confidence.", "The gap depends on the order: in r²SCAN+U+rVV10 and on the same k-points, another state, with opposed spins and no net moment, has a gap that is 0.18 eV wider."]}, "run_times": {"this_calculation": ["Drawing of randomly displaced supercells: 5 s on 4 vCPUs (AMD EPYC).", "r²SCAN+U+rVV10 single point, 47 runs (spin-polarised): from 97 s (135 atoms, 4 k-points) to 21 min (225 atoms, 4 k-points) on 16 vCPUs, summing to 4.4 h.", "r²SCAN+U+rVV10 single point, with its SCF unconverged, 5 runs (spin-polarised): from 21 min to 47 min (both of those: 225 atoms, 2 k-points) on 16 vCPUs, summing to 2.8 h.", "r²SCAN+U+rVV10 single point, 5 runs (spin-polarised): from 14 min (135 atoms, 4 k-points) to 49 min (225 atoms, 2 k-points) on 32 vCPUs, summing to 3.0 h.", "PBEsol+U single point, 5 runs (45 atoms, spin-polarised): from 14 s (3×3×3 k-mesh) to 55 s (90 k-points) on 16 vCPUs, summing to 2.2 min.", "PBEsol+U search for the lowest filling of the orbitals, 2 runs (45 atoms, 4 k-points, spin-polarised, light settings): 2.1 to 4.3 min each on 4 vCPUs (Intel Xeon).", "PBEsol+U relaxation, 2 runs (45 atoms, spin-polarised): 25 s (16 k-points, 6 steps) and 36 s (3×3×3 k-mesh, 7 steps) on 16 vCPUs (AMD EPYC).", "PBEsol+U single point with band energies, 2 runs (45 atoms, 90 k-points, spin-polarised): 33 s (bands at 36 k-points) and 65 s (bands at 81 k-points) on 16 vCPUs (AMD EPYC).", "PBEsol+U DFPT permittivity and Born charges with their ground state (45 atoms, 36 k-points, further k-points of its own for the field's response, spin-polarised): 5.7 min on 16 vCPUs (AMD EPYC).", "phono3py, harmonic phonons, after a fit of force constants to given forces (45 atoms, 225 q-points): 5.7 min on 16 vCPUs (Intel Xeon).", "Together these used 215 vCPU-hours."]}}